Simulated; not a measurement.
{"film": "Ir", "face": "Ir(111)", "precursor": "Ir(EtCp)(chd)", "co_reactants": ["(CH3)3CNH2"], "abbreviations": {"EtCpH": "1-ethylcyclopentadiene, C7H10", "EtCp": "ethylcyclopentadienyl, C7H9", "chd": "1,3-cyclohexadiene, C6H8", "C6H6": "benzene, C6H6"}, "about": "A calculated cycle of thermal atomic layer deposition (ALD), in growth on one face of the film itself, so it says nothing of nucleation on another material. Its values are calculated, and use a measurement only where they say so. The precursor and the process may never have been tried, and volatility wasn't calculated. * marks an adsorbed species, (g) a gas and (s) a solid. Formulas show which atoms are joined, and no multiple bonds.", "caveat": "In rev-vdW-DF2's tests of this slab with Cl, CO and an adatom, a finer k-mesh than the energies' moved an energy of adsorption by up to 0.02 eV (1.0%), a wider cell (where the site was the same) by 0.05 eV (2.3%), and more held layers by 0.06 eV (2.9%), where the percentages are of those energies' mean size.", "series": ["Thermal ALD on Ir(111) with (CH3)3CNH2, in which the metal's precursor changes", "Thermal ALD on Ir(111) from Ir(EtCp)(chd), in which the co-reactant changes", "Thermal ALD from Ir(EtCp)(chd) and (CH3)3CNH2, in which the film or its face changes"], "conditions": "Ir(EtCp)(chd) at 10 Pa for 2 s, then (CH3)3CNH2 at 100 Pa for 10 s, each followed by 5 s in vacuum.", "method": {"slab": "The slab was cut from the crystal at rev-vdW-DF2's lattice (a = 3.859 Å), and is 11.1 Å thick, with its lowest 67% of atoms held.", "dft": "Plane-wave PAW DFT in our DFT code. Each adsorbed fragment and each step was calculated alone on a slab about 11 to 14 Å wide. Learned potentials proposed poses and paths, and rev-vdW-DF2 gave the structures and the adsorbates' harmonic vibrations. r²SCAN+rVV10, optB88-vdW and RPBE are single points on those. optB88-vdW is close kin to rev-vdW-DF2, so their agreement shows little. RPBE has no dispersion, and can leave a molecule unbound on those structures, which acts as a false barrier to its landing, so its kinetics means little for bulky precursors.", "network": "The steps were listed by rule: the loss of each ligand, the scissions of small fragments, chosen transfers of H and of ligands, and the ways to volatile products. A step outside that list may be faster. A metal complex or silane that any of our cycles doses is taken only in the pose in which it lands, even where a step makes it on the face. Some have a form that is lower by 0.2 to about 2 eV, so such a step can be far too slow. A larger ligand breaks down only by the one or two routes that a rough search with the learned potential PET-MAD found easiest, and takes H in one order. That choice matters: for one Ru precursor, adding other cycles' carbon fragments cut the growth 7 to 600 times, and the precursor's own deposition thousands of times.", "rates": "Harmonic transition-state theory, on the adsorbates' own modes less a saddle's lowest, with those under 50 cm⁻¹ raised to that, and ideal gases with their full entropy. There's no tunnelling, and equivalent paths count once. Diffusion and a molecule's landing in its adsorbed state are assumed to have no barrier. An atom joins or leaves a solid, with no barrier, as a bare adatom. On a flat face a lone one usually lies well above the solid, so the last ligand may leave more easily at a real step or island. A metal atom can also do so with one of the face's O, as at a kink, and in a further run with one halogen. Either can give etching, which may or may not be real. Where DFT's layers of a compound film's own elements, or of Al or Zn, gather into islands, atoms also pass straight between those and the solids, which can speed etching as well as growth, though a step's values are a lone adatom's. Other atoms first have to leave theirs.", "simulation": "Our own mean-field rate equations, with 15 sites a nm² and nothing fitted to measurements, ran from the clean face for up to 100 cycles. Residues can go on building up for thousands, so even a growth that isn't marked as still changing may later fall, or stop. By-products never return, one with a metal, Si or B but no C or H leaves no faster than its vapour pressure in that functional allows (where it isn't also a reactant, and the calculated solids and 100 Pa of O2 can make it up; RPBE's is often many powers of ten above the others', and can give false etching), and the face keeps its structure. In a cycle, residues stay on top and block the face, and a solid that their chemical potentials favour is only noted. The precursor was also run by itself, on the steps that all its cycles on this face share, and once more with its metal's carbides, nitrides, oxides and phosphides free to grow and one atomic layer of the film within reach. Any carbon of its own can also become graphite, with no barrier, in a third such run, and in no other. In those three its own O, and its N except on a nitride, are crowded as its other fragments are. No other solid has a surface of its own, so the model can miss the growth of an oxide that ends a real window. The cycles ended sooner only where they repeated exactly, or were very slow to integrate. Any others are marked as still changing if their deposit varied by over 5% plus 0.005 atoms a nm² in the last 30, unless they swing. A swing's mean can depend on the time steps. Bare foreign adatoms that are under 1e-20 a site name no solid, unless the face also holds islands of them, or bare carbon chains.", "crowding": "A fragment's binding weakens as in DFT's layers of it, or of one with the same two or more atoms other than H, and steeply beyond the densest, which a small cell can make too sharp for a large ligand. Any other, and NH3, is raised by the layer's spreading pressure times its van der Waals footprint, and if it's volatile by at most its binding. Any attraction in DFT's layers is left out, unless single atoms gather into islands. A gas with a calculated vapour pressure counts as volatile above 1e-4 Pa, a sharp switch that can itself start or stop the growth. Only this cycle's own layers lend their curves, so another cycle on this face may crowd the same fragment differently. A molecule that may lie on top of the layer takes almost no room, so one that evaporates slowly can pile up past a layer. A metal complex's saddle is raised as its reactants are, and any other by the mean of its two sides. There are no hydrogen bonds between unlike species, so NH3 and H2O are hindered too much. In 5678 of our rev-vdW-DF2 calculations of a fragment or a saddle in a layer of another, made after this rule was chosen, the mean rise was 0.52 eV, and 0.80 eV by this rule, whose mean error was 0.50 eV (77% of the rises' mean size). 40% of those layers were of O, CO, Cl or F, and 75% on pure metals. A full layer can jam, since a step's products need their whole size in it, which can give a false lack of growth. Growth can be very sensitive to those sizes: making one residue 7% smaller cut one cycle's a hundredfold, and giving fragments that differ only in H their own sizes, in place of one, moved some onsets by over 200 K, in several functionals alike. The model also assumes that H crowds only H, that bare metal atoms crowd only each other, that a co-reactant's own O, N, halogen, Si, B, Al or Zn species crowd only each other (but for O beside a halide or oxide precursor), and that all the rest crowd each other. In DFT's layers those groups do crowd each other. The assumption stands in for a real layer's defects and for reactions on top of it, so the groups' amounts can add up to more than a real face holds. One further run has a single group. Where a layer was calculated in two cells, and its lone fragment binds more strongly in the wider one than in the narrower, that gain is left out, as is any smaller repulsion."}, "checks_against_measurements": ["This model missed our pass mark against published processes (70% of each outcome right, and temperatures within 50 K, better than guessing their median and 75% in order). So did an earlier version, whose cases guided its changes. It ran at its own doses, on flat faces, and is fitted to no case, but wasn't built blind to any. Growth counted, self-limited or not, at any temperature that the paper tried, unless one foreign solid stayed favoured. The figures are rev-vdW-DF2's. Its new cases are too few for a pass. Of 6 processes that grew the metal, it grew it in 3, but all of those are just old cases with one more dose. In 6 that grew an oxide or a nitride, it grew no metal, but nothing else either. For 7 precursors, its temperatures of decomposition were a mean 219 K from the published ones (42% of the absolute temperature; +162 K with its sign), or 120 K (23%; +40 K) if their carbon can become graphite, against 85 K for guessing their median. Many of the published ones are only upper bounds, and one is disputed. On the old cases, which are no test of the changes, it grew the metal in 19 of the 24 that did (RPBE in 4, and rev-vdW-DF2 in 2 if every adsorbate crowds every other), and wrongly in 3 of the 11 that didn't. It was off by 78 K (16%; +58 K) in 18 lowest reported temperatures of growth, against 47 K for guessing, and by 267 K (50%; +255 K) in 8 of decomposition, or 126 K (24%; +37 K) with graphite, against 86 K. Temperatures outside 50 to 650 °C count as those ends, and without graphite 9 of the 15 precursors didn't decompose below 650 °C. Most of the processes that grew the metal burn the ligands of Ru, Rh or Ir, and none confirms the model's growth from a chloride, or of a silicide or an aluminide.", "Against the tabulated enthalpies of 26 whole reactions of 12 precursors (halides, carbonyls and RuO₄), for each molecule of precursor, the mean absolute error was 1.57 eV (47% of the mean size) in rev-vdW-DF2, 1.59 (47%) in r²SCAN+rVV10, 1.94 (57%) in optB88-vdW and 1.76 (52%) in RPBE. Every one was too far uphill in every method, so the methods' spread doesn't show this error. VASP repeated three of them in all but RPBE, and was a further 0.05 to 0.36 eV uphill (2% to 13% of the error). In rev-vdW-DF2, 93 differences between them of over 0.3 eV (5.1 on average) were 15% off, and 95% had the right sign. So rev-vdW-DF2 missed our pass mark (0.5 eV and 15%). For 3 that burn two precursors' ligands, the mean absolute error was 5.53 eV (8.9% of the mean size) in rev-vdW-DF2, 4.46 (7.1%) in r²SCAN+rVV10, 5.67 (9.1%) in optB88-vdW and 4.88 (7.8%) in RPBE. So rev-vdW-DF2 missed our pass mark (the same).", "Against 15 barriers of small molecules on Ru, Rh, Ir and NiAl, derived from measurements (three are those of functionals that match molecular beams, one of them RPBE), the mean absolute error was 0.41 eV (46% of the mean size) in rev-vdW-DF2, 0.50 (55%) in r²SCAN+rVV10, 0.35 (39%) in optB88-vdW and 0.16 (18%) in RPBE. On average rev-vdW-DF2 put the 7 from the gas 0.56 eV (77%) too low, the 5 splittings on the surface 0.29 eV (31%) too low and the 3 recombinations 0.28 eV (22%) too high. In rev-vdW-DF2, 29 differences between them of over 0.2 eV (0.87 on average) were 58% off, and 86% had the right sign. So rev-vdW-DF2 missed our pass mark (0.2 eV and 25%, with differences under 50% off and 85% right in sign). RPBE met it. Trends between faces are barely tested. No measured case had a halogen, a precursor or a large ligand, or was on Mo or a silicide.", "Against 9 binding energies of H, O and small molecules on Ru, Rh and Ir, derived from measurements, the mean absolute error was 0.33 eV (29% of the mean size) in rev-vdW-DF2, 0.49 (43%) in r²SCAN+rVV10, 0.33 (29%) in optB88-vdW and 0.29 (25%) in RPBE. In rev-vdW-DF2, all of them were too strong. RPBE's error is mostly that of NH₃ and two alkanes, which it binds too weakly or not at all. In rev-vdW-DF2, 7 differences between them of over 0.2 eV (0.61 on average) were 25% off, and 100% had the right sign. So rev-vdW-DF2 missed our pass mark (0.2 eV and 25%, with differences under 50% off and 85% right in sign). Trends between faces are barely tested. No measured case had a halogen, a precursor or a large ligand, or was on Mo or a compound."], "this_network": {"fragments": 104, "steps": {"with a saddle": 142, "with no saddle on their lowest proposed path": 1, "with an estimated top": 4}, "layers": 13}, "how_steps_are_given": "Each functional's list is the reaction energy and the barrier (electronic, in eV), and log10 of the rate constant per second at 200, 300 and 400 °C. All are for the bare face, and count from reactants that lie apart, so crowding changes them. A rate is the constant times each reactant's coverage, and a landing's is for one site at its dose's pressure. The bonds and the prefactor are rev-vdW-DF2's, and the prefactor goes with the electronic barrier at 300 °C. The lists of fastest steps rank only scissions, chosen transfers and desorption, and not additions or most other reverse steps, which may be faster.", "cycle": {"simulation": "rev-vdW-DF2's at 400 °C", "outcome": "no growth of Ir, with solid C favoured", "route": "A closed route for one unit of film, which doesn't run at any useful rate. It's pieced together from the commonest steps in any of that simulation's cycles, with a preference for taking up a co-reactant and for ordinary by-products.", "net": {"reaction": "Ir(EtCp)(chd)(g) + 9/4 (CH3)3CNH2(g) → Ir(s) + 79/8 C2H4(g) + 9/4 HCN(g)", "electronic energy, and free energy at 200, 300 and 400 °C with each gas at 1 bar, in eV": {"rev-vdW-DF2": [10.43, 2.36, 0.87, -0.6], "r²SCAN+rVV10": [11.41, 3.34, 1.85, 0.38], "optB88-vdW": [9.79, 1.71, 0.22, -1.25], "RPBE": [7.8, -0.28, -1.77, -3.24]}, "agreement": "The functionals disagree on the sign at 300 °C, where they differ by up to 3.62 eV, or 307% of its mean size.", "by_other_methods": {"about": "Enthalpy at 298 K, partly from measurement. The gases and the solid's free atoms are in each method, in Gaussians, with rev-vdW-DF2's vibrations. The atoms condense by their elements' measured enthalpies of sublimation (CRC Handbook, 2000), and a compound forms from its elements in rev-vdW-DF2. It has no spin–orbit coupling, whose lowering of a heavy atom would put deposition further downhill. No rate or simulation uses it. Against the tabulated enthalpies of 12 reductions of gaseous halides and oxides by H₂, the mean absolute error was 0.46 eV (20% of the mean size) in ωB97M-V, 0.55 (23%) in ωB97M(2) and 0.35 (15%) in CCSD(T). So ωB97M-V missed our pass mark (0.5 eV and 15%). On the 26 reactions by which the slabs' methods were checked, the mean absolute error was 0.72 eV (21% of the mean size) in ωB97M-V, 0.85 (25%) in ωB97M(2) and 0.32 (9.4%) in CCSD(T). On the 3 that burn ligands, the mean absolute error was 1.68 eV (2.7% of the mean size) in ωB97M-V, 1.68 (2.7%) in ωB97M(2) and 0.32 (2.1%) in CCSD(T) (on the 1 that gave a value). No scored case had Rh or Ir.", "enthalpy_at_25_°C_eV": {"CCSD(T)": 9.37, "ωB97M-V": 9.65, "ωB97M(2)": 10.5}}}, "doses": [{"dose": "Ir(EtCp)(chd)", "sum": "Ir(EtCp)(chd)(g) + 9/4 N* → Ir(s) + CCHCHCHC* + CHCCHCHC* + 9/4 HCN(g) + 3/4 CH* + 8 H*", "steps": [{"step": "Ir(EtCp)(chd)(g) → Ir(EtCp)(chd)*", "rev-vdW-DF2": [-1.29, 0.0, 3.6, 3.6, 3.5], "r²SCAN+rVV10": [-1.71, 0.0, 3.6, 3.6, 3.5], "optB88-vdW": [-1.39, 0.0, 3.6, 3.6, 3.5], "RPBE": [0.55, 0.55, -7.9, -6.9, -6.1]}, {"step": "Ir(EtCp)(chd)* → Ir(cyclo[CH2CHCHCHCHCH])(EtCp)* + H*", "rev-vdW-DF2": [-2.67, 0.52, 8.6, 9.6, 10.2], "r²SCAN+rVV10": [-2.94, 0.67, 7.0, 8.2, 9.1], "optB88-vdW": [-2.51, 0.51, 8.7, 9.6, 10.2], "RPBE": [-1.53, 0.06, 13.0, 13.1, 13.1], "bonds_at_the_saddle": "C–H 1.61 Å", "log10_prefactor": 14.1}, {"step": "Ir(cyclo[CH2CHCHCHCHCH])(EtCp)* → Ir(EtCp)* + cyclo[CH2CHCHCHCHCH]*", "rev-vdW-DF2": [-0.89, 0.58, 6.9, 7.9, 8.7], "r²SCAN+rVV10": [-1.0, 0.59, 6.8, 7.8, 8.6], "optB88-vdW": [-0.86, 0.59, 6.7, 7.8, 8.6], "RPBE": [-1.2, 0.55, 7.1, 8.1, 8.8], "bonds_at_the_saddle": "Ir–C 2.45 Å", "log10_prefactor": 13.0}, {"step": "Ir(EtCp)* → Ir(cyclo[C(CHCH3)CHCHCHCH])* + H*", "rev-vdW-DF2": [0.16, 0.78, 5.8, 7.0, 7.9], "r²SCAN+rVV10": [0.04, 0.83, 5.3, 6.6, 7.5], "optB88-vdW": [0.23, 0.81, 5.5, 6.8, 7.7], "RPBE": [0.61, 0.95, 4.0, 5.5, 6.6], "bonds_at_the_saddle": "C–H 1.87 Å", "log10_prefactor": 13.9}, {"step": "Ir(cyclo[C(CHCH3)CHCHCHCH])* → Ir* + cyclo[C(CHCH3)CHCHCHCH]*", "rev-vdW-DF2": [-0.03, 0.7, 2.7, 4.2], "r²SCAN+rVV10": [-0.05, 1.29, -0.6, 1.7, 3.3], "optB88-vdW": [0.04, 0.7, 2.7, 4.2], "RPBE": [0.49, 1.71, -5.0, -2.0, 0.2], "bonds_at_the_saddle": "Ir–C 2.68 Å", "log10_prefactor": 13.0}, {"step": "cyclo[C(CHCH3)CHCHCHCH]* → cyclo[C(CHCH2)CHCHCHCH]* + H*", "rev-vdW-DF2": [-0.11, 0.69, 6.5, 7.6, 8.4], "r²SCAN+rVV10": [-0.17, 0.67, 6.8, 7.9, 8.6], "optB88-vdW": [-0.03, 0.81, 5.4, 6.7, 7.6], "RPBE": [0.09, 0.87, 4.6, 6.1, 7.1], "bonds_at_the_saddle": "C–H 1.48 Å", "log10_prefactor": 13.7}, {"step": "cyclo[C(CHCH2)CHCHCHCH]* → cyclo[C(CHCH)CHCHCHCH]* + H*", "rev-vdW-DF2": [0.07, 0.71, 6.8, 8.0, 8.8], "r²SCAN+rVV10": [-0.05, 0.63, 7.7, 8.7, 9.4], "optB88-vdW": [0.15, 0.82, 5.6, 7.0, 7.9], "RPBE": [0.12, 0.77, 6.1, 7.4, 8.3], "bonds_at_the_saddle": "C–H 1.47 Å", "log10_prefactor": 14.2}, {"step": "cyclo[C(CHCH)CHCHCHCH]* → cyclo[C(CHC)CHCHCHCH]* + H*", "rev-vdW-DF2": [0.06, 0.56, 8.6, 9.4, 10.0], "r²SCAN+rVV10": [0.03, 0.53, 8.9, 9.7, 10.3], "optB88-vdW": [0.1, 0.62, 8.0, 8.9, 9.6], "RPBE": [0.09, 0.58, 8.3, 9.2, 9.8], "bonds_at_the_saddle": "C–H 1.54 Å", "log10_prefactor": 14.3}, {"step": "cyclo[C(CHC)CHCHCHCH]* → cyclo[C(CHC)CCHCHCH]* + H*", "rev-vdW-DF2": [0.53, 1.11, 2.8, 4.6, 5.9], "r²SCAN+rVV10": [0.48, 1.11, 2.7, 4.6, 5.9], "optB88-vdW": [0.61, 1.22, 1.5, 3.6, 5.0], "RPBE": [0.58, 1.19, 1.9, 3.9, 5.3], "bonds_at_the_saddle": "C–H 1.56 Å", "log10_prefactor": 14.3}, {"step": "cyclo[CH2CHCHCHCHCH]* → C6H6* + H*", "rev-vdW-DF2": [-0.47, 0.44, 9.3, 9.9, 10.4], "r²SCAN+rVV10": [-0.54, 0.41, 9.6, 10.2, 10.6], "optB88-vdW": [-0.41, 0.54, 8.2, 9.0, 9.6], "RPBE": [-0.35, 0.55, 8.1, 9.0, 9.6], "bonds_at_the_saddle": "C–H 1.50 Å", "log10_prefactor": 13.8}, {"step": "cyclo[C(CHC)CCHCHCH]* → cyclo[C(CHC)CCCHCH]* + H*", "rev-vdW-DF2": [0.47, 1.09, 3.6, 5.5, 6.9], "r²SCAN+rVV10": [0.55, 1.16, 3.0, 5.0, 6.4], "optB88-vdW": [0.32, 1.01, 4.5, 6.3, 7.5], "RPBE": [0.08, 0.84, 6.3, 7.8, 8.8], "bonds_at_the_saddle": "C–H 1.49 Å", "log10_prefactor": 15.2}, {"step": "C6H6* → cyclo[CCHCHCHCHCH]* + H*", "rev-vdW-DF2": [0.56, 1.2, 2.2, 4.2, 5.7], "r²SCAN+rVV10": [0.47, 1.16, 2.6, 4.5, 5.9], "optB88-vdW": [0.62, 1.29, 1.2, 3.4, 4.9], "RPBE": [0.6, 1.26, 1.6, 3.7, 5.2], "bonds_at_the_saddle": "C–H 1.58 Å", "log10_prefactor": 14.7}, {"step": "cyclo[C(CHC)CCCHCH]* → CCHCHC(C)CHC*", "note": "Its top is the highest of several saddles.", "rev-vdW-DF2": [-0.96, 0.18, 11.5, 11.8, 12.0], "r²SCAN+rVV10": [-1.16, 0.16, 11.7, 11.9, 12.1], "optB88-vdW": [-0.8, 0.26, 10.6, 11.0, 11.3], "RPBE": [-0.69, 0.26, 10.6, 11.0, 11.3], "bonds_at_the_saddle": "C–C 1.81 Å", "log10_prefactor": 13.3}, {"step": "CCHCHC(C)CHC* → CCHCHCCHC* + C*", "rev-vdW-DF2": [0.07, 1.46, -2.2, 0.4, 2.3], "r²SCAN+rVV10": [-0.01, 1.42, -1.8, 0.8, 2.6], "optB88-vdW": [0.04, 1.51, -2.7, 0.1, 2.0], "RPBE": [0.05, 1.61, -3.8, -0.9, 1.2], "bonds_at_the_saddle": "C–C 2.71 Å", "log10_prefactor": 13.3}, {"step": "cyclo[CCHCHCHCHCH]* → cyclo[CCCHCHCHCH]* + H*", "rev-vdW-DF2": [0.26, 1.01, 3.8, 5.6, 6.9], "r²SCAN+rVV10": [0.37, 2.1, 4.2, 5.7], "optB88-vdW": [0.09, 0.84, 5.6, 7.1, 8.1], "RPBE": [-0.25, 0.51, 9.1, 10.0, 10.7], "bonds_at_the_saddle": "C–H 1.23 Å", "log10_prefactor": 14.5}, {"step": "cyclo[CCCHCHCHCH]* → CCHCHCHCHC*", "rev-vdW-DF2": [-0.6, 1.0, 3.3, 5.1, 6.3], "r²SCAN+rVV10": [-0.85, 1.04, 2.9, 4.7, 6.0], "optB88-vdW": [-0.36, 1.08, 2.5, 4.4, 5.7], "RPBE": [-0.09, 1.03, 3.0, 4.8, 6.1], "bonds_at_the_saddle": "C–C 1.85 Å", "log10_prefactor": 13.9}, {"step": "CCHCHCHCHC* → CCHCHCHCC* + H*", "rev-vdW-DF2": [0.47, 1.58, -1.3, 1.4, 3.4], "r²SCAN+rVV10": [0.55, 1.74, -3.0, 0.0, 2.2], "optB88-vdW": [0.34, 1.5, -0.5, 2.1, 4.0], "RPBE": [0.12, 1.29, 1.7, 4.0, 5.5], "bonds_at_the_saddle": "C–H 1.41 Å", "log10_prefactor": 15.3}, {"step": "CCHCHCCHC* → CHCCHCHC* + C*", "rev-vdW-DF2": [0.17, 1.29, -0.2, 2.1, 3.8], "r²SCAN+rVV10": [0.1, 1.31, -0.5, 1.9, 3.6], "optB88-vdW": [0.2, 1.27, -0.1, 2.2, 3.9], "RPBE": [0.21, 1.31, -0.4, 1.9, 3.6], "bonds_at_the_saddle": "C–C 2.23 Å", "log10_prefactor": 13.4}, {"step": "CCHCHCHCC* → CCHCHCHC* + C*", "rev-vdW-DF2": [-0.56, 0.9, 4.0, 5.6, 6.7], "r²SCAN+rVV10": [-0.75, 0.92, 3.8, 5.4, 6.6], "optB88-vdW": [-0.4, 1.0, 3.0, 4.8, 6.0], "RPBE": [-0.23, 1.04, 2.5, 4.4, 5.7], "bonds_at_the_saddle": "C–C 1.92 Å", "log10_prefactor": 13.5}, {"step": "C* + H* → CH*", "times": "3", "rev-vdW-DF2": [-0.47, 0.63, 6.5, 7.6, 8.4], "r²SCAN+rVV10": [-0.37, 0.68, 6.0, 7.2, 8.1], "optB88-vdW": [-0.5, 0.66, 6.2, 7.3, 8.2], "RPBE": [-0.54, 0.62, 6.6, 7.7, 8.5], "bonds_at_the_saddle": "C–H 1.53 Å", "log10_prefactor": 13.2}, {"step": "CH* + N* → HCN*", "times": "9/4", "rev-vdW-DF2": [0.89, 1.75, -5.2, -1.9, 0.4], "r²SCAN+rVV10": [0.99, 1.85, -6.3, -2.8, -0.4], "optB88-vdW": [0.82, 1.75, -5.2, -2.0, 0.3], "RPBE": [0.8, 1.7, -4.7, -1.5, 0.7], "bonds_at_the_saddle": "C–N 1.71 Å", "log10_prefactor": 13.5}, {"step": "HCN* → HCN(g)", "times": "9/4", "rev-vdW-DF2": [1.42, 1.42, 2.4, 5.0, 6.7], "r²SCAN+rVV10": [1.67, 1.67, -0.2, 2.8, 4.9], "optB88-vdW": [1.27, 1.27, 3.9, 6.2, 7.8], "RPBE": [0.67, 0.67, 10.3, 11.5, 12.3], "log10_prefactor": 17.4}, {"step": "Ir* → Ir(s)", "reaction_energy_eV": {"rev-vdW-DF2": -1.83, "r²SCAN+rVV10": -1.93, "optB88-vdW": -1.73, "RPBE": -1.72}}]}, {"dose": "(CH3)3CNH2", "sum": "9/4 (CH3)3CNH2(g) + CCHCHCHC* + CHCCHCHC* + 3/4 CH* + 8 H* → 79/8 C2H4(g) + 9/4 N*", "steps": [{"step": "(CH3)3CNH2(g) → (CH3)3CNH2*", "times": "9/4", "rev-vdW-DF2": [-1.57, 0.0, 5.0, 4.9, 4.9], "r²SCAN+rVV10": [-1.83, 0.0, 5.0, 4.9, 4.9], "optB88-vdW": [-1.62, 0.0, 5.0, 4.9, 4.9], "RPBE": [-0.43, 0.0, 4.1, 3.5, 3.2]}, {"step": "(CH3)3CNH2* → CH3C(CH2)(CH3)NH2* + H*", "times": "9/4", "rev-vdW-DF2": [-0.23, 0.63, 7.0, 8.0, 8.7], "r²SCAN+rVV10": [-0.35, 0.56, 7.8, 8.6, 9.2], "optB88-vdW": [-0.16, 0.75, 5.7, 6.9, 7.8], "RPBE": [0.06, 0.9, 4.2, 5.7, 6.7], "bonds_at_the_saddle": "C–H 1.48 Å", "log10_prefactor": 13.5}, {"step": "CH3C(CH2)(CH3)NH2* → CH3C(CH)(CH3)NH2* + H*", "times": "9/4", "rev-vdW-DF2": [-0.25, 0.37, 10.0, 10.5, 10.9], "r²SCAN+rVV10": [-0.32, 0.31, 10.6, 11.0, 11.3], "optB88-vdW": [-0.17, 0.47, 8.9, 9.6, 10.1], "RPBE": [-0.16, 0.46, 8.9, 9.7, 10.2], "bonds_at_the_saddle": "C–H 1.47 Å", "log10_prefactor": 13.7}, {"step": "CH3C(CH)(CH3)NH2* → CH3C(C)(CH3)NH2* + H*", "times": "9/4", "rev-vdW-DF2": [-0.16, 0.48, 9.4, 10.1, 10.6], "r²SCAN+rVV10": [-0.24, 0.44, 9.9, 10.5, 11.0], "optB88-vdW": [-0.09, 0.55, 8.7, 9.5, 10.1], "RPBE": [-0.1, 0.55, 8.7, 9.5, 10.1], "bonds_at_the_saddle": "C–H 1.50 Å", "log10_prefactor": 14.3}, {"step": "CH3C(C)(CH3)NH2* → CH3C(C)CH3* + NH2*", "times": "9/4", "rev-vdW-DF2": [-0.23, 0.98, 5.4, 7.0, 8.2], "r²SCAN+rVV10": [-0.32, 1.09, 4.2, 6.0, 7.4], "optB88-vdW": [-0.21, 0.89, 6.3, 7.8, 8.9], "RPBE": [-0.14, 0.89, 6.3, 7.8, 8.9], "bonds_at_the_saddle": "C–N 2.55 Å", "log10_prefactor": 15.6}, {"step": "CCHCHCHC* → CHCHCHC* + C*", "rev-vdW-DF2": [0.59, 1.66, -4.9, -1.9, 0.2], "r²SCAN+rVV10": [0.45, 1.64, -4.8, -1.8, 0.3], "optB88-vdW": [0.71, 1.67, -5.1, -2.1, 0.1], "RPBE": [0.73, 1.72, -5.6, -2.5, -0.3], "bonds_at_the_saddle": "C–C 2.58 Å", "log10_prefactor": 12.6}, {"step": "CHCCHCHC* → CCHCHC* + CH*", "note": "Its lowest proposed path had no saddle. Any further barrier is the height of a pose on that path over the lowest one.", "rev-vdW-DF2": [-0.46, 3.3, 4.9, 6.1], "r²SCAN+rVV10": [-0.66, 0.95, 3.2, 4.9, 6.1], "optB88-vdW": [-0.28, 0.99, 2.8, 4.5, 5.8], "RPBE": [-0.27, 0.98, 2.9, 4.6, 5.8], "log10_prefactor": 13.2}, {"step": "CH3C(C)CH3* → CH3C(C)CH2* + H*", "times": "9/4", "rev-vdW-DF2": [-0.01, 0.75, 5.8, 7.0, 7.9], "r²SCAN+rVV10": [-0.07, 0.71, 6.2, 7.3, 8.1], "optB88-vdW": [0.05, 0.85, 4.7, 6.1, 7.1], "RPBE": [0.14, 0.89, 4.3, 5.7, 6.8], "bonds_at_the_saddle": "C–H 1.47 Å", "log10_prefactor": 13.6}, {"step": "CH3C(C)CH2* → CH3C(C)CH* + H*", "times": "9/4", "rev-vdW-DF2": [0.07, 0.68, 7.1, 8.2, 9.0], "r²SCAN+rVV10": [-0.04, 0.6, 7.9, 8.9, 9.5], "optB88-vdW": [0.15, 0.79, 5.9, 7.2, 8.1], "RPBE": [0.13, 0.74, 6.5, 7.7, 8.5], "bonds_at_the_saddle": "C–H 1.46 Å", "log10_prefactor": 14.2}, {"step": "CH3C(C)CH* → CH3C(C)C* + H*", "times": "9/4", "rev-vdW-DF2": [0.35, 0.85, 5.3, 6.7, 7.7], "r²SCAN+rVV10": [0.31, 0.83, 5.5, 6.9, 7.8], "optB88-vdW": [0.4, 4.4, 5.9, 7.0], "RPBE": [0.4, 0.92, 4.6, 6.1, 7.1], "bonds_at_the_saddle": "C–H 1.54 Å", "log10_prefactor": 14.2}, {"step": "CH3C(C)C* → CH3CC* + C*", "times": "9/4", "rev-vdW-DF2": [0.09, 1.1, 2.5, 4.4, 5.9], "r²SCAN+rVV10": [-0.06, 1.11, 2.4, 4.4, 5.8], "optB88-vdW": [0.1, 1.1, 2.5, 4.4, 5.9], "RPBE": [0.11, 1.12, 2.3, 4.3, 5.7], "bonds_at_the_saddle": "C–C 2.18 Å", "log10_prefactor": 14.1}, {"step": "CHCHCHC* → CCHCHC* + H*", "rev-vdW-DF2": [-0.28, 0.32, 11.0, 11.4, 11.7], "r²SCAN+rVV10": [-0.36, 0.27, 11.6, 11.9, 12.1], "optB88-vdW": [-0.21, 0.43, 9.9, 10.5, 11.0], "RPBE": [-0.22, 0.39, 10.3, 10.8, 11.2], "bonds_at_the_saddle": "C–H 1.46 Å", "log10_prefactor": 14.3}, {"step": "CCHCHC* → CHCHC* + C*", "times": "2", "rev-vdW-DF2": [0.53, 1.65, -3.9, -0.9, 1.2], "r²SCAN+rVV10": [0.42, 1.69, -4.3, -1.3, 0.9], "optB88-vdW": [0.54, 1.65, -4.0, -0.9, 1.2], "RPBE": [0.57, 1.69, -4.3, -1.2, 0.9], "bonds_at_the_saddle": "C–C 2.13 Å", "log10_prefactor": 13.6}, {"step": "CHCHC* → CHC* + CH*", "times": "2", "rev-vdW-DF2": [0.0, 1.27, 0.6, 2.9, 4.5], "r²SCAN+rVV10": [-0.08, 1.32, 0.2, 2.5, 4.1], "optB88-vdW": [0.05, 1.3, 0.4, 2.7, 4.3], "RPBE": [0.01, 1.29, 0.5, 2.8, 4.4], "bonds_at_the_saddle": "C–C 2.00 Å", "log10_prefactor": 14.1}, {"step": "CH3CC* → CH3C* + C*", "times": "9/4", "rev-vdW-DF2": [-0.75, 0.71, 5.7, 6.9, 7.8], "r²SCAN+rVV10": [-0.83, 0.73, 5.4, 6.7, 7.6], "optB88-vdW": [-0.71, 0.77, 5.0, 6.4, 7.3], "RPBE": [-0.67, 0.77, 5.1, 6.4, 7.4], "bonds_at_the_saddle": "C–C 1.92 Å", "log10_prefactor": 13.1}, {"step": "CH3C* → CH2C* + H*", "times": "9/4", "rev-vdW-DF2": [0.2, 0.93, 3.9, 5.5, 6.6], "r²SCAN+rVV10": [0.08, 0.85, 4.8, 6.2, 7.1], "optB88-vdW": [0.26, 1.02, 3.0, 4.7, 5.9], "RPBE": [0.36, 1.09, 2.2, 4.1, 5.4], "bonds_at_the_saddle": "C–H 1.57 Å", "log10_prefactor": 13.6}, {"step": "NH2* → NH* + H*", "times": "9/4", "rev-vdW-DF2": [-0.21, 1.04, 3.8, 5.5, 6.6], "r²SCAN+rVV10": [-0.25, 1.05, 3.7, 5.4, 6.6], "optB88-vdW": [-0.19, 1.1, 3.2, 5.0, 6.2], "RPBE": [-0.15, 1.13, 2.9, 4.7, 6.0], "bonds_at_the_saddle": "N–H 1.36 Å", "log10_prefactor": 14.6}, {"step": "NH* → H* + N*", "times": "9/4", "rev-vdW-DF2": [0.21, 1.19, 2.1, 4.1, 5.5], "r²SCAN+rVV10": [0.14, 1.21, 2.0, 4.0, 5.4], "optB88-vdW": [0.23, 1.24, 1.6, 3.7, 5.1], "RPBE": [0.23, 1.2, 2.1, 4.1, 5.5], "bonds_at_the_saddle": "N–H 1.41 Å", "log10_prefactor": 14.6}, {"step": "CHC* + H* → CH2C*", "times": "2", "rev-vdW-DF2": [-0.66, 0.78, 5.0, 6.4, 7.3], "r²SCAN+rVV10": [-0.58, 0.89, 3.8, 5.4, 6.5], "optB88-vdW": [-0.72, 0.78, 4.9, 6.3, 7.3], "RPBE": [-0.75, 0.8, 4.7, 6.1, 7.1], "bonds_at_the_saddle": "C–H 1.60 Å", "log10_prefactor": 13.2}, {"step": "CH2C* + H* → CH2CH*", "times": "17/4", "rev-vdW-DF2": [0.45, 0.62, 6.2, 7.3, 8.1], "r²SCAN+rVV10": [0.6, 0.64, 5.5, 6.8, 7.7], "optB88-vdW": [0.39, 0.65, 6.0, 7.1, 8.0], "RPBE": [0.42, 0.62, 6.3, 7.4, 8.2], "bonds_at_the_saddle": "C–H 1.39 Å", "log10_prefactor": 12.8}, {"step": "C* + H* → CH*", "times": "15/2", "values": "as above"}, {"step": "2 CH* → C2H2*", "times": "45/8", "rev-vdW-DF2": [0.63, 1.26, -0.6, 1.8, 3.5], "r²SCAN+rVV10": [0.71, 1.31, -1.2, 1.3, 3.0], "optB88-vdW": [0.56, 1.23, -0.3, 2.0, 3.6], "RPBE": [0.58, 1.23, -0.3, 2.0, 3.6], "bonds_at_the_saddle": "C–C 2.33 Å", "log10_prefactor": 12.9}, {"step": "C2H2* + H* → CH2CH*", "times": "45/8", "rev-vdW-DF2": [0.35, 0.67, 5.7, 6.9, 7.8], "r²SCAN+rVV10": [0.48, 0.69, 5.4, 6.7, 7.6], "optB88-vdW": [0.29, 0.71, 5.3, 6.6, 7.5], "RPBE": [0.29, 0.67, 5.7, 6.9, 7.8], "bonds_at_the_saddle": "C–H 1.37 Å", "log10_prefactor": 12.8}, {"step": "CH2CH* + H* → C2H4*", "times": "79/8", "rev-vdW-DF2": [0.17, 0.45, 8.0, 8.8, 9.4], "r²SCAN+rVV10": [0.25, 0.45, 8.0, 8.8, 9.4], "optB88-vdW": [0.08, 0.48, 7.6, 8.5, 9.2], "RPBE": [0.06, 0.45, 8.0, 8.8, 9.4], "bonds_at_the_saddle": "C–H 1.48 Å", "log10_prefactor": 12.7}, {"step": "C2H4* → C2H4(g)", "times": "79/8", "rev-vdW-DF2": [1.39, 1.39, 2.7, 5.1, 6.8], "r²SCAN+rVV10": [1.6, 1.6, 0.4, 3.2, 5.2], "optB88-vdW": [1.35, 1.35, 3.1, 5.5, 7.1], "RPBE": [0.61, 0.61, 11.0, 12.0, 12.7], "log10_prefactor": 17.3}]}]}, "competing_reactions": {"fastest_steps_of_each_reactant_and_ligand": {"Ir(EtCp)(chd)*": [{"step": "Ir(EtCp)(chd)* → Ir(chd)* + (EtCp)*", "note": "Its top is the highest of several saddles.", "rev-vdW-DF2": [-2.9, 0.42, 9.3, 9.9, 10.4], "r²SCAN+rVV10": [-3.12, 0.38, 9.8, 10.3, 10.7], "optB88-vdW": [-2.75, 0.55, 8.0, 8.8, 9.4], "RPBE": [-2.21, 1.06, 2.5, 4.3, 5.6], "bonds_at_the_saddle": "Ir–C 2.13 Å", "log10_prefactor": 13.6}, {"step": "Ir(EtCp)(chd)* → Ir(cyclo[CH2CHCHCHCHCH])(EtCp)* + H*", "values": "as above"}, {"step": "Ir(EtCp)(chd)* → Ir(cyclo[C(CHCH3)CHCHCHCH])(chd)* + H*", "rev-vdW-DF2": [-2.99, 0.61, 8.1, 9.1, 9.9], "r²SCAN+rVV10": [-3.33, 0.62, 7.9, 9.0, 9.8], "optB88-vdW": [-2.77, 0.73, 6.8, 8.0, 9.0], "RPBE": [-1.42, 0.77, 6.4, 7.7, 8.7], "bonds_at_the_saddle": "C–H 1.44 Å", "log10_prefactor": 14.5}, {"step": "Ir(EtCp)(chd)* → Ir(EtCp)(chd)(g)", "rev-vdW-DF2": [1.29, 1.29, 5.0, 7.3, 9.0], "r²SCAN+rVV10": [1.71, 1.71, 0.5, 3.6, 5.8], "optB88-vdW": [1.39, 1.39, 3.9, 6.4, 8.2], "RPBE": [-0.55, 0.0, 13.0, 13.1, 13.1], "log10_prefactor": 18.7}], "(CH3)3CNH2*": [{"step": "(CH3)3CNH2* → CH3C(CH2)(CH3)NH2* + H*", "values": "as above"}, {"step": "(CH3)3CNH2* → (CH3)3CNH2(g)", "rev-vdW-DF2": [1.57, 1.57, 1.7, 4.4, 6.3], "r²SCAN+rVV10": [1.83, 1.83, -1.1, 2.1, 4.4], "optB88-vdW": [1.62, 1.62, 1.2, 4.0, 6.0], "RPBE": [0.43, 0.43, 13.0, 13.1, 13.1], "log10_prefactor": 18.2}], "(EtCp)*": [{"step": "(EtCp)* → cyclo[C(CHCH3)CHCHCHCH]* + H*", "rev-vdW-DF2": [-0.56, 0.42, 9.7, 10.3, 10.8], "r²SCAN+rVV10": [-0.69, 0.35, 10.5, 10.9, 11.3], "optB88-vdW": [-0.5, 0.51, 8.7, 9.5, 10.0], "RPBE": [-0.36, 0.56, 8.2, 9.0, 9.7], "bonds_at_the_saddle": "C–H 1.39 Å", "log10_prefactor": 14.0}], "chd*": [{"step": "chd* → cyclo[CH2CHCHCHCHCH]* + H*", "rev-vdW-DF2": [-0.48, 0.44, 9.2, 9.8, 10.3], "r²SCAN+rVV10": [-0.6, 0.4, 9.6, 10.2, 10.6], "optB88-vdW": [-0.42, 0.53, 8.2, 9.0, 9.6], "RPBE": [-0.35, 0.56, 7.9, 8.8, 9.4], "bonds_at_the_saddle": "C–H 1.48 Å", "log10_prefactor": 13.7}, {"step": "chd* → chd(g)", "rev-vdW-DF2": [2.53, 2.53, -7.9, -3.2, 0.0], "r²SCAN+rVV10": [2.96, 2.96, -12.5, -7.0, -3.3], "optB88-vdW": [2.38, 2.38, -6.3, -1.9, 1.1], "RPBE": [0.81, 0.81, 10.5, 11.9, 12.9], "log10_prefactor": 19.0}]}, "the_precursor_alone": {"about": "One dose and purge of the precursor on the clean face at 400 °C, in rev-vdW-DF2's simulation.", "gases_given_off_less_taken_up_per_nm2": {"H2(g)": 7.2, "Ir(EtCp)(chd)(g)": -1.4, "C6H6(g)": 0.3}, "left_on_each_nm2": {"CCHCHC(C)CHC*": 1.3, "CCHCHCHC*": 1.1, "CCHCHC*": 0.45, "C*": 0.38}, "one_of_its_routes": "Ir(EtCp)(chd)(g) → Ir(s) + C6H6(g) + CCHCHC(C)CHC* + 4 H2(g)", "steps": [{"step": "Ir(EtCp)(chd)(g) → Ir(EtCp)(chd)*", "values": "as above"}, {"step": "Ir(EtCp)(chd)* → Ir(chd)* + (EtCp)*", "values": "as above"}, {"step": "Ir(chd)* → Ir(cyclo[CH2CHCHCHCHCH])* + H*", "rev-vdW-DF2": [-0.08, 0.57, 8.1, 8.8, 9.4], "r²SCAN+rVV10": [-0.14, 0.59, 7.8, 8.7, 9.2], "optB88-vdW": [-0.04, 0.58, 8.0, 8.8, 9.3], "RPBE": [0.04, 0.87, 4.9, 6.2, 7.2], "bonds_at_the_saddle": "C–H 1.53 Å", "log10_prefactor": 13.9}, {"step": "(EtCp)* → cyclo[C(CHCH3)CHCHCHCH]* + H*", "values": "as above"}, {"step": "Ir(cyclo[CH2CHCHCHCHCH])* → Ir* + cyclo[CH2CHCHCHCHCH]*", "rev-vdW-DF2": [0.1, 0.68, 4.5, 5.6, 6.4], "r²SCAN+rVV10": [0.0, 0.62, 5.2, 6.2, 6.9], "optB88-vdW": [0.19, 0.78, 3.5, 4.8, 5.7], "RPBE": [0.91, 1.55, -4.7, -2.0, -0.1], "bonds_at_the_saddle": "Ir–C 2.31 Å", "log10_prefactor": 11.6}, {"step": "cyclo[C(CHCH3)CHCHCHCH]* → cyclo[C(CHCH2)CHCHCHCH]* + H*", "values": "as above"}, {"step": "cyclo[C(CHCH2)CHCHCHCH]* → cyclo[C(CHCH)CHCHCHCH]* + H*", "values": "as above"}, {"step": "cyclo[C(CHCH)CHCHCHCH]* → cyclo[C(CHC)CHCHCHCH]* + H*", "values": "as above"}, {"step": "cyclo[C(CHC)CHCHCHCH]* → cyclo[C(CHC)CCHCHCH]* + H*", "values": "as above"}, {"step": "cyclo[CH2CHCHCHCHCH]* → C6H6* + H*", "values": "as above"}, {"step": "cyclo[C(CHC)CCHCHCH]* → cyclo[C(CHC)CCCHCH]* + H*", "values": "as above"}, {"step": "cyclo[C(CHC)CCCHCH]* → CCHCHC(C)CHC*", "values": "as above"}, {"step": "C6H6* → C6H6(g)", "rev-vdW-DF2": [2.29, 2.29, -6.0, -1.8, 1.1], "r²SCAN+rVV10": [2.73, 2.73, -10.8, -5.8, -2.3], "optB88-vdW": [2.04, 2.04, -3.4, 0.3, 2.9], "RPBE": [0.5, 0.5, 13.0, 13.1, 13.1], "log10_prefactor": 18.3}, {"step": "2 H* → H2*", "times": "4", "rev-vdW-DF2": [0.96, 1.01, 4.0, 6.0, 7.3], "r²SCAN+rVV10": [1.18, 1.19, 2.2, 4.4, 6.0], "optB88-vdW": [0.88, 0.95, 4.7, 6.5, 7.8], "RPBE": [0.77, 0.93, 4.9, 6.7, 7.9], "bonds_at_the_saddle": "H–H 0.76 Å", "log10_prefactor": 14.9}, {"step": "H2* → H2(g)", "times": "4", "rev-vdW-DF2": [0.05, 0.05, 11.1, 11.0, 11.0], "r²SCAN+rVV10": [0.06, 0.06, 11.0, 10.9, 10.9], "optB88-vdW": [0.06, 0.06, 11.0, 10.9, 10.9], "RPBE": [-0.02, 0.0, 11.8, 11.6, 11.5], "log10_prefactor": 11.4}, {"step": "Ir* → Ir(s)", "values": "as above"}]}, "by_thermodynamics": {"about": "Each reactant's most favourable overall reaction by itself or with the film, whatever its rate, among the calculated solids and this network's gases, by rev-vdW-DF2's free energy at 300 °C.", "Ir(EtCp)(chd)": {"reaction": "Ir(EtCp)(chd)(g) → Ir(s) + 35/4 C(s) + 17/4 CH4(g)", "electronic energy, and free energy at 200, 300 and 400 °C with each gas at 1 bar, in eV": {"rev-vdW-DF2": [-5.58, -7.75, -8.15, -8.54], "r²SCAN+rVV10": [-5.75, -7.93, -8.33, -8.71], "optB88-vdW": [-5.77, -7.94, -8.34, -8.73], "RPBE": [-4.66, -6.84, -7.24, -7.62]}, "agreement": "The functionals agree on the sign at 300 °C, where they differ by up to 1.10 eV, or 14% of its mean size."}, "(CH3)3CNH2": {"reaction": "(CH3)3CNH2(g) → 5/4 C(s) + 1/2 N2(g) + 11/4 CH4(g)", "electronic energy, and free energy at 200, 300 and 400 °C with each gas at 1 bar, in eV": {"rev-vdW-DF2": [-0.53, -2.19, -2.48, -2.77], "r²SCAN+rVV10": [-0.49, -2.15, -2.44, -2.73], "optB88-vdW": [-0.62, -2.29, -2.58, -2.87], "RPBE": [-0.92, -2.58, -2.88, -3.17]}, "agreement": "The functionals agree on the sign at 300 °C, where they differ by up to 0.44 eV, or 17% of its mean size."}}, "decomposition_in_the_gas": {"method": "Single points in Gaussian bases in our DFT code, on PBE0-D3(BJ) structures, for the single steps that a search with the learned potential OrbMol-v2 found likeliest. Saddles have transition-state theory's rates, and bonds that break without one a ceiling, from rejoining at every collision. The rates are for 10 Pa of the vapour in 100 Pa of N2, and are forward ones alone, so less is lost where the products rejoin. Surfaces, chains and routes of several steps aren't counted, and can be far faster. Against 5 measured rates of silanes' and aluminium alkyls' eliminations at high pressure, the rates were off by a mean factor of 18.1 in ωB97M-V, 19.8 in PBE0-D3(BJ) and 86.0 in r²SCAN-D4. As free-energy barriers, in ωB97M-V, 8 differences between them of over 0.2 eV (0.68 on average) were 29% off, and 100% had the right sign. So ωB97M-V missed our pass mark (tenfold, with differences under 50% off and 85% right in sign). No transition metal's rate was checked, nor the slowing at low pressure. These rates aren't in the simulation.", "Ir(EtCp)(chd)": {"fastest_at_400_°C": "Ir(EtCp)(chd) → Ir(cyclo[C(CH2)CHCHCHCH])(chd) + CH3", "doubts": ["A cyclic diene can pass its hydrogens to the metal and on to another ligand, or lose them as H2, in several steps, which the total lacks."], "log10 of a ceiling on the calculated channels' forward rate per second at 200, 300 and 400 °C": {"ωB97M-V": [-18.8, -12.1, -7.4], "PBE0-D3(BJ)": [-17.1, -10.7, -6.2], "r²SCAN-D4": [-13.6, -7.8, -3.8], "ωB97M(2)": [-19.1, -12.3, -7.6], "CCSD(T)": [-18.1, -11.6, -7.0]}}, "(CH3)3CNH2": {"fastest_at_400_°C": "(CH3)3CNH2 → CH3C(CH3)NH2 + CH3", "log10 of a ceiling on the calculated channels' forward rate per second at 200, 300 and 400 °C": {"ωB97M-V": [-17.9, -11.6, -7.0], "PBE0-D3(BJ)": [-16.1, -9.9, -5.6], "r²SCAN-D4": [-13.8, -7.9, -3.9], "ωB97M(2)": [-18.6, -12.3, -7.6], "CCSD(T)": [-18.3, -11.8, -7.1]}}}}, "simulated_growth": {"about": "Simulated every 25 °C. Growth is the metal's atoms a nm² in the last cycle, and counts from 0.15. It's unlimited, as in chemical vapour deposition, if it's over 30 or if a dose of the precursor by itself still deposits over a quarter as much after 200 to 1,900 s of it, on the shared steps, which lack any traps or routes that this cycle's add. That deposit may then still be changing, by tenfold or more. What one reactant deposits otherwise is named at about that share, and etching is a net loss of the metal. Such rates assume an endless supply of gas. Self-limited growth needn't be saturated, since the cycle may clear the residues that stop a reactant by itself. A window is where growth is self-limited, the metal's share of the deposit is within 9 at.% of the film's, the precursor doesn't go on depositing with its residues, and no foreign solid is named. One is named only if it's favoured at the end of every dose (in unlimited growth, of the precursor's), among the elements and the incomplete set of compounds, nearly all binary, that were calculated. The face also has to hold over one atom a nm² of each of its foreign elements, even if only in whole ligands, so a solid may be favoured within a window too. Of several, the one that gains most for each of its atoms is named, though another may be more stable. All four functionals put every checked deposition from a halide, a carbonyl or RuO4 too far uphill, by about half of its enthalpy's mean size, so a lack of growth, or etching, may be false even where they agree.", "doubt": "The precursor's carbon has no sink in the model's main runs, so any that stays shuts the face, and limits the growth by assumption. A lack of deposition by the precursor alone, or a window's upper end, is therefore no sign that it's stable. In the other limit, if its carbon can also become graphite with no barrier, which may be too easy, the precursor alone first goes on depositing at 350 °C in rev-vdW-DF2. Only bare C atoms and chains become graphite, so any other fragments can jam the face, and delay that by over 100 K.", "rev-vdW-DF2": {"outcomes": {"50 to 650 °C": "no growth of Ir, with solid C favoured"}, "°C": [100, 150, 200, 250, 300, 350, 400], "Ir in a cycle": [0, 0, 0, 0, 0, 0, 0], "Ir from the precursor alone, with no sink for its carbon": [0, 0, 0, 0, 0, 0, 0], "Ir from the precursor alone, if its residues can form solids, and its carbon graphite, with no barrier": [0, 0, 0, 0, 0, 0.45, 3.6], "C left in broken ligands by its first dose": [16, 17, 17, 16, 17, 17, 17], "at_400_°C_where_the_cycles_give_no_growth": {"left_on_each_nm2": {"CCHCHC(C)CHC*": 2.1, "CCHCHCHC*": 1.0, "N*": 0.8}, "most_limiting_step": "The face is still slowly filling with C, of which the doses remove less than they bring."}}, "r²SCAN+rVV10": {"outcomes": {"50 °C": "no growth of Ir", "75 to 650 °C": "no growth of Ir, with solid C favoured"}, "°C": [100, 150, 200, 250, 300, 350, 400], "Ir in a cycle": [0, 0, 0, 0, 0, 0, 0], "Ir from the precursor alone, with no sink for its carbon": [0, 0, 0, 0, 0, 0, 0], "Ir from the precursor alone, if its residues can form solids, and its carbon graphite, with no barrier": [0, 0, 0, 0, 0, 0, 2.2], "C left in broken ligands by its first dose": [17, 17, 18, 17, 17, 18, 18], "at_400_°C_where_the_cycles_give_no_growth": {"left_on_each_nm2": {"CCHCHC(C)CHC*": 1.7, "CCHCHCHC*": 1.3, "N*": 0.45, "CCHCHC*": 0.4}}}, "optB88-vdW": {"outcomes": {"50 to 650 °C": "no growth of Ir, with solid C favoured"}, "°C": [100, 150, 200, 250, 300, 350, 400], "Ir in a cycle": [0, 0, 0, 0, 0, 0, 0], "Ir from the precursor alone, with no sink for its carbon": [0.018, 0, 0, 0, 0, 0, 0], "Ir from the precursor alone, if its residues can form solids, and its carbon graphite, with no barrier": [0.018, 0, 0, 0, 0, 0.87, 4.6], "C left in broken ligands by its first dose": [10, 15, 17, 17, 18, 18, 18], "at_400_°C_where_the_cycles_give_no_growth": {"left_on_each_nm2": {"CCHCHC(C)CHC*": 2.2, "CCHCHCHC*": 0.83, "N*": 0.56}, "most_limiting_step": "The face is still slowly filling with C, of which the doses remove less than they bring."}}, "RPBE": {"outcomes": {"50 to 200 °C": "no growth of Ir", "225 to 650 °C": "no growth of Ir, with solid C favoured"}, "°C": [100, 150, 200, 250, 300, 350, 400], "Ir in a cycle": [0, 0, 0, 0, 0, 0, 0], "Ir from the precursor alone, with no sink for its carbon": [0, 0, 0, 0, 0, 0, 0], "Ir from the precursor alone, if its residues can form solids, and its carbon graphite, with no barrier": [0, 0, 0, 0, 0, 0, 0], "C left in broken ligands by its first dose": [0, 0, 0, 0, 0, 0, 0], "at_400_°C_where_the_cycles_give_no_growth": {"left_on_each_nm2": {"C*": 2.4}, "most_limiting_step": "The face is still slowly filling with C, of which the doses remove less than they bring."}}, "rev-vdW-DF2, if every adsorbate crowds every other": {"50 °C": "no growth of Ir", "75 to 650 °C": "no growth of Ir, with solid C favoured"}}, "one_simulated_cycle": {"about": "Cycle 100 of rev-vdW-DF2's simulation at 400 °C, on each nm². Only the largest amounts are given.", "doses": [{"dose": "Ir(EtCp)(chd)", "gases_given_off_less_taken_up": {}, "left_after_its_purge": {"CCHCHC(C)CHC*": 2.1, "CCHCHCHC*": 1.0, "N*": 0.8}}, {"dose": "(CH3)3CNH2", "gases_given_off_less_taken_up": {}, "left_after_its_purge": {"CCHCHC(C)CHC*": 2.1, "CCHCHCHC*": 1.0, "N*": 0.8}}]}, "simulated_window_up_to_400_°C": {"rev-vdW-DF2": "none", "r²SCAN+rVV10": "none", "optB88-vdW": "none", "RPBE": "none", "agreement": "No functional has one.", "rev-vdW-DF2, if every adsorbate crowds every other": "none"}}